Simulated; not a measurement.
{"formula": "Ca4Mn3O3(BO3)3(CO3)", "space_group": "P6_3", "property": "orbital make-up of the electronic states", "method": {"name": "r²SCAN+U (U = 1.7 eV on Mn), with Löwdin's projections of the states", "program": "our DFT code", "known_error": "In our tests on eleven compounds of Cr to Ni, VASP's U, which acts on other orbitals than our DFT code's, gave the d states 1 to 9 points more of the valence edge, in one made the lowest empty state another band's, and moved the d states' centre up by up to 0.4 eV and the anion's p down by up to 0.6 in the five where those were compared, while another choice of orbitals often changes a share by 10 to 60% of itself."}, "notes": ["Our DFT code projects the states on free atoms' orbitals, made orthogonal by Löwdin's method, and our own script averages over energy, so counts and shares are approximate.", "A shell's centre is the mean energy of the middle 80% of its filled states, over all its element's atoms, and its marks are the means around their 10% and 90% points. Its count includes its share of the bonds, so a formally empty shell has one too.", "What a shell has below the lowest energy that is counted, as in the 2s bands of N, O and F, is left out, so its count can be short.", "Energies are from the valence-band top, and states are counted down to −12 eV. A shell may have gaps between its marks, so its centre is a mean and needn't be a level. Weight in a distant band can pull a mark far out, and the centre too.", "The U lowers the filled states of the shell that it acts on and raises the empty ones, so these figures depend on its size.", "The shares of the highest filled and the lowest empty state are means over any states that are degenerate with them. Those within 0.3 eV can differ, since a flatter band nearby can outweigh that state.", "The rest of the states lies in shells that aren't named, such as most elements' outer s, or in no orbital, as between the atoms. Most metals' empty p shells aren't projected on, so their neighbours' counts and shares take in part of that weight.", "The empty d shell of Ca is projected on for the shares, and not for the counts.", "The d shell of Ca is wide enough to take in part of the neighbours' states, so its weight in the filled states can be too high.", "The remaining notes are on the crystal's structure and ground state.", "In our tests on oxides, the gap in r²SCAN with a U missed measured ones by 0.5 eV on average, and was about as often too wide as too narrow.", "r²SCAN+U can choose the wrong magnetic order, or give one to a crystal that really has none."], "caution": "The crystal's structure or ground state is in some doubt; see the notes after the results.", "structure": {"cell": {"a": 10.61, "c": 5.897}, "sites": [["Ca", "2b", "1/3", "2/3", 0], ["Ca", "6c", 0.132, 0.3017, 0.0039], ["Mn", "6c", 0.0007, 0.5003, 0.7529], ["B", "6c", 0.2175, 0.4482, 0.5029], ["C", "2a", 0, 0, 0.1851], ["O", "6c", 0.0521, 0.1386, 0.6812], ["O", "6c", 0.0835, 0.6848, 0.5006], ["O", "6c", 0.0935, 0.6206, 0.0035], ["O", "6c", 0.1675, 0.4697, 0.2976], ["O", "6c", 0.1711, 0.4737, 0.7083]], "relaxed_in": "r²SCAN+U (U = 1.7 eV on Mn)", "starting_structure": "a calculated one from the Materials Project"}, "values": {"filled_shells": {"Mn 3d": {"electrons_per_atom": 4.9, "centre_eV": -3.74, "lower_mark_eV": -6.2, "upper_mark_eV": -1.2}, "B 2p": {"electrons_per_atom": 1.0, "centre_eV": -5.68, "lower_mark_eV": -6.9, "upper_mark_eV": -3.7}, "C 2p": {"electrons_per_atom": 1.4, "centre_eV": -8.09, "lower_mark_eV": -8.8, "upper_mark_eV": -7.0}, "O 2p": {"electrons_per_atom": 5.1, "centre_eV": -4.1, "lower_mark_eV": -7.4, "upper_mark_eV": -1.9}}, "shares_within_0.3_eV_of_the_valence_band_top_percent": {"O 2p": 57, "Mn 3d": 38, "Ca 3d": 1, "B 2p": 1, "the rest": 4}, "shares_within_0.3_eV_of_the_conduction_band_bottom_percent": {"Mn 3d": 54, "O 2p": 35, "Ca 3d": 3, "B 2p": 1, "the rest": 8}, "shares_of_the_highest_filled_state_percent": {"O 2p": 61, "Mn 3d": 36, "Ca 3d": 1, "the rest": 2}, "shares_of_the_lowest_empty_state_percent": {"Mn 3d": 55, "O 2p": 33, "Ca 3d": 3, "B 2p": 1, "the rest": 9}, "other_spins_edge_below_the_valence_band_top_eV": 1.77, "other_spins_edge_above_the_conduction_band_bottom_eV": 1.19, "top_and_bottom_have_opposite_spins": false}, "ground_state": {"method": "r²SCAN+U", "program": "our DFT code", "energy_above_hull_meV_per_atom": 0, "magnetic_order": "ferromagnetic"}, "notes_on_the_results": {"notes": ["The remaining notes are on the crystal's structure and ground state.", "The electrons with a U may settle in several states, and this is the lowest that a search found in this cell."]}, "run_times": {"this_property": ["Our DFT code, r²SCAN+U single point with density of states, 2 runs (52 atoms, 45 k-points, 360-point k-mesh for the density of states, spin-polarised): 5.9 to 6.0 min each on 16 vCPUs (AMD EPYC).", "Of these, the runs added for the analysis of the shells (methods run: r²SCAN+U) used 94 vCPU-minutes.", "Of these, the runs added for the analysis of the band edges (methods run: r²SCAN+U) used 96 vCPU-minutes.", "A calculation may also rest on runs that weren't added for it."]}}